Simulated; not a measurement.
{"fragment": "SiH3N(CH3)2", "formula": "SiC2H9N", "face": "C54-TiSi₂(131)", "about": "Part of a network of reactions for the thermal atomic layer deposition of TiSi2 on itself. The slab was cut from the crystal at rev-vdW-DF2's lattice (a = 4.805, b = 8.267, c = 8.541 Å), and is 7.5 Å thick, with its lowest 50% of atoms held and Si and Ti outermost. In rev-vdW-DF2 its surface energy is 10% above that of the lowest face that was tried, (111), at chemical potentials midway between those of the film's equilibria with its two neighbouring solids. In rev-vdW-DF2's tests of this slab with Cl, CO and an adatom, a finer k-mesh than the energies' moved an energy of adsorption by up to 0.01 eV (0.8%), a wider cell (where the site was the same) by 0.008 eV (0.5%), and more held layers by 0.01 eV (0.7%), where the percentages are of those energies' mean size. By rev-vdW-DF2's static energies this ending would take up more Si even at the film's Si-poor limit, so a lone fragment here binds to a face that would probably be partly covered. The film is taken to be this form of the crystal, though it may grow in another, or be amorphous.", "method": "Plane-wave PAW DFT. rev-vdW-DF2 made the structures and vibrations, from starts that learned potentials proposed, and r²SCAN+rVV10, optB88-vdW and RPBE are single points on those structures. optB88-vdW is close kin to rev-vdW-DF2, so their agreement shows little, and RPBE has no dispersion, so it binds large fragments too weakly. A star marks what is adsorbed. Each fragment is alone in its cell on a clean face, where a film that grows is crowded and rough. Energies are electronic, with no zero-point energy unless they say so. The slab is Ti24Si48, with its lowest 36 atoms held, in a cell of 1.11 nm² by 25 Å, with a dipole correction. Its k-mesh is 2×2 shifted for structures and 3×3 shifted for energies, which are extrapolated from a Gaussian smearing of 0.2 eV. Each energy had a search for lower electronic states. rev-vdW-DF2's also tested for a magnet, and the other methods have spin only where it found one. Free molecules and solids were relaxed in rev-vdW-DF2 too, in cells and meshes of their own, and each method has one cutoff for them and the slab. Atoms count as bonded within 1.22 times the sum of their covalent radii plus 0.1 Å, and hollows of different stacking aren't told apart. Wavenumbers are with the slab held still, so by the reduced mass the stretch of a bond to one of its atoms is too low, by up to about half where that atom is much the lighter.", "search": "The learned potential PET-MAD relaxed 112 starts, which were made by bringing the free molecule down onto the face, and as that could put its centre on the slab, 48 more that were docked. It then tried 64 changes to the lowest. Another learned potential relaxed 144 more starts. DFT relaxed 5 of the proposed structures.", "known_errors": ["Against 9 binding energies of H, O and small molecules on Ru, Rh and Ir, derived from measurements, the mean absolute error was 0.33 eV (29% of the mean size) in rev-vdW-DF2, 0.49 (43%) in r²SCAN+rVV10, 0.33 (29%) in optB88-vdW and 0.29 (25%) in RPBE. In rev-vdW-DF2, all of them were too strong. RPBE's error is mostly that of NH₃ and two alkanes, which it binds too weakly or not at all. In rev-vdW-DF2, 7 differences between them of over 0.2 eV (0.61 on average) were 25% off, and 100% had the right sign. So rev-vdW-DF2 missed our pass mark (0.2 eV and 25%, with differences under 50% off and 85% right in sign). Trends between faces are barely tested. No measured case had a halogen, a precursor or a large ligand, or was on Mo or a compound.", "A random 75 early fragments were searched again, about three times as hard and from another seed. In rev-vdW-DF2 that found a state over 0.1 eV lower (3% of a mean formation energy) in 6 of them, by at most 0.8 eV. The larger ones among them had had about 50 to 65 starts on PET-MAD, where later ones have 112."], "adsorption_energy_eV": {"reaction": "SiH3N(CH3)2(g) → SiH3N(CH3)2*", "rev-vdW-DF2": -1.84, "r²SCAN+rVV10": -1.94, "optB88-vdW": -1.78, "RPBE": -0.63, "range": "1.31 eV, 85% of their mean size (0.16 eV without RPBE)", "signs": "agree"}, "formation_energy_eV": {"reaction": "2 CH4(g) + NH3(g) + SiH4(g) → SiH3N(CH3)2* + 3 H2(g)", "rev-vdW-DF2": -0.22, "r²SCAN+rVV10": -0.09, "optB88-vdW": -0.2, "RPBE": 1.5, "range": "1.72 eV, 342% of their mean size (0.13 eV without RPBE)", "signs": "differ, but only by RPBE's"}, "desorption": {"about": "Whole, by detailed balance with an ideal gas, assuming that every collision sticks with no barrier, on 15 sites a nm². It may react sooner. The adsorbate's atoms vibrate harmonically on a rigid slab, with imaginary modes and those under 50 cm⁻¹ raised to that, which understates the entropy of what is loosely bound.", "°C": [200, 300, 400], "rev-vdW-DF2_zero_point_change_on_adsorbing_eV": 0.01, "free_energy_of_adsorption_at_10_Pa_eV": {"rev-vdW-DF2": [-0.45, -0.17, 0.11], "r²SCAN+rVV10": [-0.56, -0.27, 0.01], "optB88-vdW": [-0.39, -0.1, 0.18], "RPBE": [0.76, 1.04, 1.32]}, "log10_rate_constant_per_s": {"rev-vdW-DF2": [-0.9, 2.4, 4.7], "r²SCAN+rVV10": [-2.0, 1.6, 4.0], "optB88-vdW": [-0.2, 3.0, 5.2], "RPBE": [12.0, 13.1, 13.8], "range": [14.0, 11.5, 9.8], "range_without_RPBE": [1.8, 1.4, 1.2]}}, "in_rev-vdW-DF2": {"bonded": "N to 1 Ti; Si to 2 Ti; H to 1 Ti", "bonds_to_the_slab_Å": {"N5–Ti(s)": [2.14], "Si10–Ti(s)": [2.65, 2.85], "H12–Ti(s)": [1.82]}, "own_bonds_Å": {"C1–N5": 1.48, "N5–C6": 1.48, "N5–Si10": 1.91, "Si10–H11": 1.51, "Si10–H12": 1.75, "Si10–H13": 1.5}, "bader_charge_e": -0.57, "bader_charges_e": {"C1": 0.3, "N5": -1.36, "C6": 0.29, "Si10": 1.97}, "work_function_eV": {"clean": 4.38, "with_it": 4.05}, "d_band_centre_of_the_bonded_atoms_when_clean_eV": 1.09, "largest_move_of_a_slab_atom_Å": 0.24, "wavenumbers_cm-1": "64 85 98 169 196 211 258 291 303 336 403 452 485 502 771 822 867 884 893 1015 1077 1096 1132 1205 1387 1413 1421 1432 1438 1448 1474 2056 2087 2899 2902 2965 2967 3012 3030", "poses_and_their_eV_above_it_on_the_structures_mesh": [["N to 1 Ti; Si to 2 Ti; H to 1 Ti", 0.0], ["N to 1 Ti; Si to 2 Si and 2 Ti; H to 1 Ti", 0.14], ["N to 1 Si; Si to 1 Si and 2 Ti; H to 1 Ti (×2)", 0.17]], "structure_Å": "C1 0.00 0.00 2.93; H2 -0.83 -0.54 2.46; H3 0.12 -0.35 3.97; H4 -0.24 1.07 2.95; N5 1.25 -0.22 2.17; C6 2.35 0.51 2.85; H7 2.17 1.60 2.79; H8 2.41 0.21 3.91; H9 3.32 0.29 2.37; Si10 1.63 -2.08 1.92; H11 0.40 -2.62 2.58; H12 1.99 -3.59 1.13; H13 2.76 -2.21 2.90; Ti(s) 1.12 0.02 0.05; Ti(s) 2.00 -2.92 -0.56"}, "doubts": ["Some of these results are doubtful; see the notes after them."], "notes_on_the_results": {"doubts": ["In DFT 1 of its 5 starts didn't stay whole, and the lowest of those became SiH2N(CH3)2* + H*, so this minimum may be a high and short-lived one, whose energy is no guide to how strongly the face binds it."]}, "run_times": ["a search for a fragment's poses with the learned potential PET-MAD (85 atoms): 958 s on 16 vCPUs (Intel Xeon).", "relaxations with a learned potential, and not DFT (85 atoms): 34 s on one shared H100.", "rev-vdW-DF2 relaxation of a slab, 6 runs (72 to 85 atoms): 31 to 219 s each on 16 vCPUs (AMD EPYC, Intel Xeon).", "rev-vdW-DF2 single point on a slab, with a search for lower electronic states, 3 runs (72 to 85 atoms): 14 to 344 s each on 16 vCPUs (AMD EPYC).", "r²SCAN+rVV10 single point on a slab, with a search for lower electronic states, 2 runs (72 to 85 atoms): 84 to 104 s each on 16 vCPUs (AMD EPYC).", "optB88-vdW single point on a slab, with a search for lower electronic states, 2 runs (72 to 85 atoms): 31 to 41 s each on 16 vCPUs (AMD EPYC).", "RPBE single point on a slab, with a search for lower electronic states, 2 runs (72 to 85 atoms): 30 to 40 s each on 16 vCPUs (AMD EPYC, Intel Xeon).", "rev-vdW-DF2 force constants of an adsorbate by finite differences in the DFT code, 3 runs (85 atoms): 336 to 431 s each on 16 vCPUs (AMD EPYC, Intel Xeon)."]}